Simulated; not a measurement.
{"material": "amorphous SiO₂/largely crystalline HfO₂ with an oxide layer of 75% Ba and 25% Ge", "family": "dipole layers between amorphous silica and largely crystalline hafnia", "design": {"dopant": "Ba", "codopant": "Ge", "share": 25}, "added_cations_1e14_per_cm2": {"Ba": 5.44, "Ge": 1.81}, "method": "Learned potentials made this structure. NEP89 quenched the two films, and PET-MAD relaxed them, and then, with every mass set to 25 u, melted the middle of the stack at 5000 K, held it at 3200 K for 4.5 ps, cooled it to 1400 K in 9 ps and then to 100 K, and relaxed it. r²SCAN at 500 eV (PAW, Γ point, dipole correction) then relaxed it for up to 12 steps, towards 0.12 eV/Å. Atoms tagged 0 stayed where the potentials put them, and those tagged 2 moved as one body. The undoped stacks' and crystalline oxides' values were calculated beforehand in the DFT code, with the same PAW files. A threshold shift is the vacuum step of a blank, which is the same stack with a layer of HfO₂, less this stack's.", "check_against_measurements": "This method missed its check: for six elements, differences between mean shifts were 0.32 V off, where 0.25 was allowed and predicting no change gives 0.44. That supports a large change's direction, and not its size. The other quantities are unchecked. No measured shift was compared for Ba. No measured shift was compared for Ge.", "limits": "There is no silicon channel, gate metal or fixed charge, and the layer was put at the interface by hand. The potentials have no explicit long-range electrostatics. PET-MAD's energies favour large dipoles more than r²SCAN's do, so it probably exaggerates differences between layers. The slab's free faces can set its gap. The melt's height is fixed by an assumed volume for each oxide, which the added thickness mostly repeats.", "note": "This is one small glass. Its step scatters from glass to glass by 0.6 to 1.2 V, depending on the layer, so only the mean of many is a prediction. A state's shares are as the DFT code divides it among the atoms, and another division would give other shares.", "zero_of_the_shifts": "The blank only adds HfO₂ to HfO₂, which should shift nothing, yet its vacuum step lies 0.26 ± 0.05 V from that of the stack with no layer, for an unknown cause. So the zero of these shifts is unsure by about that much, and those from the blank were mostly more negative than the measured ones.", "threshold_shift_of_all_cells_V": {"mean": -1.152, "standard_error": 0.093, "cells": 126, "mean_from_the_stack_with_no_layer": -0.889}, "r2SCAN": {"vacuum_step_hafnia_less_silica_eV": -0.013, "slab_gap_eV": 4.114, "highest_filled_state_shares": {"O": 0.95, "Si": 0.0, "Hf": 0.05, "Ge": 0.0, "Ba": 0.0}, "lowest_empty_state_shares": {"O": 0.49, "Si": 0.02, "Hf": 0.19, "Ge": 0.02, "Ba": 0.28}, "threshold_shift_V": -1.817, "largest_force_left_eV_per_angstrom": 0.208, "dopants": {"Ba": {"effective_coordination_number": 5.16, "oxygen_bond_angstrom": 2.671, "share_of_its_oxygens_on_Si": 0.56, "share_of_its_oxygens_on_Hf": 0.44}, "Ge": {"effective_coordination_number": 3.87, "oxygen_bond_angstrom": 1.749, "share_of_its_oxygens_on_Si": 0.25, "share_of_its_oxygens_on_Hf": 0.5}}, "Si_O_Si_bridges": 43, "oxygens_on_one_Si": 10, "O_O_bonds": 0}, "structure_from_the_learned_potentials": {"cell_angstrom": [10.5, 10.5, 30.0], "elements": "O O Si O O Si O O O O Si Si O Si O O Si Si Si O Si O O O Si Si O O O O Si Si O O O O Si O O O O O Si O Si Si O Si O O O O Si O O O O O O O O Si O Si Si Si O O Si O O O O O Hf O O O O O O Hf Hf Hf Hf O Hf Hf O O O O O O O Hf O Hf O O O O O O Hf O Hf Hf O O Hf O Hf O O O O O Hf Hf Hf O O Hf O O O Hf O O O Hf Hf O O Hf O O O O Hf Hf O O O O Ge Ge O Ba O O Ba O O Ba Ba Ba Ba O O O", "tags": "100111001101111001110010100101000110100000010100001100010110011111110101211221212111122111112222212112211222112221221111111122221112212212112222111111111111111111", "positions_angstrom": [[0.05, 6.271, 16.914], [4.109, 6.675, 7.627], [1.584, 4.051, 8.15], [9.817, 7.59, 12.413], [7.064, 5.999, 11.268], [1.806, 2.83, 10.739], [2.352, 7.379, 5.874], [8.678, 5.124, 7.767], [2.135, 1.554, 9.778], [9.169, 4.133, 12.491], [1.629, 8.667, 6.594], [10.24, 7.688, 16.126], [9.269, 10.151, 12.274], [1.898, 8.646, 9.814], [6.624, 10.458, 12.368], [1.655, 8.47, 8.22], [7.398, 9.168, 8.683], [1.946, 8.376, 13.962], [7.959, 0.156, 11.492], [3.055, 2.909, 11.786], [3.836, 0.393, 6.452], [2.869, 3.189, 7.682], [2.897, 7.528, 12.973], [0.127, 3.354, 7.986], [2.857, 6.434, 11.725], [7.943, 5.652, 6.403], [7.91, 9.407, 5.583], [0.517, 9.102, 10.562], [6.96, 10.434, 7.763], [2.216, 7.182, 10.402], [5.672, 6.67, 8.047], [6.789, 10.482, 6.142], [5.194, 10.15, 5.902], [3.126, 9.663, 10.051], [4.836, 0.131, 14.348], [5.534, 3.272, 6.808], [10.405, 9.034, 12.111], [0.074, 8.82, 6.106], [6.182, 8.06, 8.742], [6.534, 6.389, 6.715], [7.602, 4.289, 5.531], [2.514, 9.981, 6.2], [3.943, 3.288, 6.453], [4.66, 1.295, 10.518], [9.007, 8.393, 6.309], [6.114, 0.906, 13.637], [3.984, 0.674, 8.057], [2.973, 6.073, 6.621], [8.116, 2.613, 7.434], [3.692, 1.853, 5.698], [0.367, 2.533, 11.42], [1.711, 4.162, 9.772], [9.042, 3.619, 8.282], [3.614, 4.779, 5.798], [7.008, 1.477, 5.498], [4.38, 6.064, 11.281], [8.846, 6.849, 5.756], [1.831, 5.324, 12.198], [8.252, 1.736, 11.288], [8.65, 8.45, 7.907], [5.913, 5.393, 9.015], [3.49, 0.677, 9.59], [8.945, 3.669, 9.884], [9.268, 3.0, 11.389], [4.652, 2.553, 11.567], [5.748, 5.351, 10.674], [0.15, 9.081, 16.919], [5.491, 3.764, 10.939], [7.038, 2.917, 6.268], [7.812, 9.741, 10.128], [1.665, 5.462, 7.372], [5.334, 2.185, 12.972], [0.524, 5.904, 24.496], [6.814, 5.93, 20.611], [2.588, 4.161, 20.369], [8.165, 7.645, 22.487], [5.444, 0.65, 22.682], [8.805, 7.871, 15.488], [8.209, 2.393, 24.442], [4.056, 9.401, 20.799], [0.519, 2.404, 24.501], [5.271, 9.366, 19.075], [2.629, 7.639, 20.403], [10.5, 5.882, 19.048], [5.381, 5.94, 19.138], [0.517, 9.407, 24.502], [6.917, 4.144, 24.069], [7.909, 7.671, 20.354], [9.329, 9.436, 20.788], [4.974, 2.501, 17.053], [5.49, 7.706, 14.633], [6.833, 2.321, 20.609], [8.165, 4.142, 22.484], [8.209, 9.39, 24.447], [5.444, 4.15, 22.679], [1.667, 7.655, 24.073], [0.194, 0.652, 22.685], [2.634, 0.662, 20.374], [2.915, 7.661, 22.486], [4.063, 2.416, 20.787], [9.256, 0.664, 18.774], [8.165, 0.642, 22.489], [5.444, 7.653, 22.681], [9.326, 2.362, 20.848], [5.365, 2.307, 19.158], [0.192, 7.654, 22.686], [4.329, 2.4, 22.968], [6.915, 7.645, 24.072], [6.763, 9.396, 20.567], [4.952, 9.481, 16.901], [1.665, 0.654, 24.076], [8.214, 5.889, 24.442], [9.58, 2.399, 22.97], [6.513, 0.596, 18.744], [5.768, 2.398, 24.496], [2.96, 9.406, 24.446], [3.842, 4.132, 18.767], [1.18, 4.103, 18.787], [7.872, 4.144, 20.367], [0.089, 9.368, 19.032], [0.03, 2.424, 19.252], [1.502, 2.401, 20.667], [3.965, 0.635, 18.874], [7.92, 0.592, 20.35], [2.916, 4.153, 22.483], [2.965, 5.905, 24.437], [2.962, 2.408, 24.445], [9.582, 5.899, 22.97], [1.526, 9.44, 20.515], [9.264, 7.705, 18.884], [4.06, 5.856, 20.786], [9.578, 9.402, 22.973], [6.914, 0.645, 24.073], [6.484, 7.662, 18.78], [5.772, 5.898, 24.493], [4.332, 5.901, 22.964], [9.314, 5.888, 20.777], [0.194, 4.149, 22.685], [1.499, 5.873, 20.572], [1.298, 7.606, 18.845], [1.67, 4.152, 24.071], [4.328, 9.402, 22.972], [5.767, 9.398, 24.5], [2.915, 0.659, 22.49], [2.797, 4.068, 15.945], [9.21, 4.079, 18.855], [4.76, 9.095, 15.196], [4.206, 4.056, 16.943], [5.044, 5.588, 17.029], [7.485, 6.607, 13.701], [1.107, 9.481, 13.144], [0.931, 7.446, 14.864], [7.922, 10.204, 16.491], [7.285, 1.16, 14.651], [6.376, 4.116, 18.951], [0.781, 4.564, 14.183], [9.682, 6.197, 10.441], [2.91, 0.956, 16.517], [2.795, 6.883, 16.769], [2.912, 9.045, 15.107], [1.272, 0.78, 18.685], [3.978, 7.624, 18.9]]}, "structure_after_r2SCAN": {"cell_angstrom": [10.5, 10.5, 30.0], "elements": "O O Si O O Si O O O O Si Si O Si O O Si Si Si O Si O O O Si Si O O O O Si Si O O O O Si O O O O O Si O Si Si O Si O O O O Si O O O O O O O O Si O Si Si Si O O Si O O O O O Hf O O O O O O Hf Hf Hf Hf O Hf Hf O O O O O O O Hf O Hf O O O O O O Hf O Hf Hf O O Hf O Hf O O O O O Hf Hf Hf O O Hf O O O Hf O O O Hf Hf O O Hf O O O O Hf Hf O O O O Ge Ge O Ba O O Ba O O Ba Ba Ba Ba O O O", "tags": "100111001101111001110010100101000110100000010100001100010110011111110101211221212111122111112222212112211222112221221111111122221112212212112222111111111111111111", "positions_angstrom": [[0.277, 5.57, 16.502], [4.109, 6.675, 7.627], [1.584, 4.051, 8.15], [9.934, 7.577, 12.315], [6.839, 5.802, 11.475], [1.811, 2.751, 10.72], [2.352, 7.379, 5.874], [8.678, 5.124, 7.767], [2.127, 1.45, 9.78], [9.02, 3.919, 12.544], [1.629, 8.667, 6.594], [10.334, 7.004, 15.807], [9.339, 10.158, 12.308], [1.89, 8.587, 9.81], [6.668, 10.37, 12.224], [1.655, 8.47, 8.22], [7.398, 9.168, 8.683], [1.954, 8.119, 13.856], [8.048, 0.078, 11.451], [3.011, 2.74, 11.832], [3.836, 0.393, 6.452], [2.869, 3.189, 7.682], [2.858, 7.518, 12.681], [0.127, 3.354, 7.986], [2.725, 6.312, 11.57], [7.943, 5.652, 6.403], [7.91, 9.407, 5.583], [0.646, 9.236, 10.624], [6.96, 10.434, 7.763], [2.04, 7.061, 10.275], [5.672, 6.67, 8.047], [6.789, 10.482, 6.142], [5.194, 10.15, 5.902], [3.192, 9.534, 10.001], [4.894, -0.304, 14.11], [5.534, 3.272, 6.808], [10.489, 9.032, 12.129], [0.074, 8.82, 6.106], [6.182, 8.06, 8.742], [6.534, 6.389, 6.715], [7.602, 4.289, 5.531], [2.514, 9.981, 6.2], [3.943, 3.288, 6.453], [4.644, 1.164, 10.536], [9.007, 8.393, 6.309], [6.115, 0.664, 13.556], [3.984, 0.674, 8.057], [2.973, 6.073, 6.621], [8.116, 2.613, 7.434], [3.692, 1.853, 5.698], [0.353, 2.513, 11.39], [1.771, 4.077, 9.762], [9.042, 3.619, 8.282], [3.614, 4.779, 5.798], [7.008, 1.477, 5.498], [4.208, 5.936, 11.041], [8.846, 6.849, 5.756], [1.825, 5.175, 12.173], [8.297, 1.632, 11.109], [8.65, 8.45, 7.907], [5.913, 5.393, 9.015], [3.483, 0.571, 9.588], [8.935, 3.694, 9.882], [9.245, 2.929, 11.335], [4.608, 2.4, 11.594], [5.61, 5.23, 10.666], [0.169, 8.423, 16.569], [5.382, 3.633, 10.921], [7.038, 2.917, 6.268], [7.933, 9.614, 10.12], [1.665, 5.462, 7.372], [5.308, 1.998, 12.995], [0.791, 5.199, 24.073], [7.063, 5.221, 20.191], [2.866, 3.48, 19.936], [8.432, 6.94, 22.064], [5.711, -0.055, 22.259], [8.859, 7.025, 15.223], [8.476, 1.689, 24.018], [4.32, 8.69, 20.367], [0.786, 1.699, 24.078], [5.547, 8.66, 18.654], [2.909, 6.946, 19.965], [10.766, 5.174, 18.654], [5.647, 5.246, 18.716], [0.784, 8.702, 24.079], [7.184, 3.44, 23.646], [8.162, 6.958, 19.945], [9.586, 8.73, 20.368], [5.157, 1.853, 16.698], [5.333, 7.136, 14.231], [7.094, 1.611, 20.202], [8.432, 3.438, 22.06], [8.476, 8.685, 24.024], [5.711, 3.445, 22.256], [1.934, 6.95, 23.65], [0.461, -0.053, 22.262], [2.895, -0.046, 19.955], [3.182, 6.956, 22.063], [4.325, 1.773, 20.304], [9.515, -0.026, 18.369], [8.432, -0.063, 22.066], [5.711, 6.948, 22.258], [9.58, 1.664, 20.436], [5.658, 1.563, 18.731], [0.459, 6.95, 22.263], [4.596, 1.696, 22.545], [7.182, 6.94, 23.649], [7.024, 8.696, 20.145], [5.373, 8.852, 16.512], [1.932, -0.05, 23.653], [8.481, 5.184, 24.019], [9.847, 1.694, 22.547], [6.799, -0.104, 18.326], [6.035, 1.693, 24.073], [3.227, 8.701, 24.023], [4.048, 3.74, 18.271], [1.449, 3.368, 18.362], [8.126, 3.436, 19.949], [0.33, 8.667, 18.652], [0.297, 1.717, 18.869], [1.773, 1.702, 20.258], [4.229, -0.071, 18.453], [8.189, -0.111, 19.943], [3.182, 3.448, 22.06], [3.232, 5.2, 24.014], [3.229, 1.703, 24.022], [9.849, 5.194, 22.547], [1.794, 8.734, 20.111], [9.538, 6.959, 18.505], [4.33, 5.18, 20.375], [9.845, 8.697, 22.55], [7.18, -0.06, 23.65], [6.768, 6.959, 18.355], [6.038, 5.194, 24.07], [4.599, 5.197, 22.541], [9.57, 5.16, 20.366], [0.461, 3.445, 22.262], [1.76, 5.181, 20.139], [1.571, 6.926, 18.399], [1.936, 3.447, 23.648], [4.594, 8.697, 22.548], [6.034, 8.693, 24.076], [3.182, -0.046, 22.066], [3.066, 3.451, 15.522], [9.468, 3.373, 18.438], [4.857, 8.602, 14.87], [4.483, 3.439, 16.513], [5.455, 4.898, 16.469], [7.156, 5.438, 14.14], [1.107, 9.39, 13.306], [1.044, 6.98, 14.584], [8.143, 9.584, 16.073], [7.274, 0.91, 14.577], [6.61, 3.403, 18.538], [0.797, 4.118, 14.027], [9.085, 6.342, 10.491], [3.018, 0.522, 16.153], [3.059, 6.201, 16.304], [3.008, 8.609, 15.024], [1.523, 0.063, 18.294], [4.253, 6.929, 18.437]]}, "run_times": ["melt and quench of 2 cells with the learned potential PET-MAD, 64 runs (162 atoms): 2,371 to 5,927 s each on 4 vCPUs (AMD EPYC, Intel Xeon).", "r²SCAN relaxation, 126 runs (162 atoms): 121 to 983 s each on 16 vCPUs (AMD EPYC, Intel Xeon).", "HSE06 single point, 4 runs (162 atoms): 377 to 1,024 s each on 16 vCPUs (AMD EPYC, Intel Xeon).", "r²SCAN relaxation (162 atoms): 635 s on 16 vCPUs (AMD EPYC)."]}